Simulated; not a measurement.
{"formula": "RaTcH9", "space_group": "P6_3/mmc", "property": "spin–orbit splittings at the band edges", "method": {"name": "r²SCAN with spin–orbit coupling", "program": "dft", "known_error": "In our tests on 11 semiconductors with no atom heavier than tellurium, r²SCAN's split-off energies were typically 5% under the measured ones (in Carrier and Wei, arXiv:cond-mat/0403409), while its gaps are usually too narrow, and its spin splittings have had only one test against measurement (Sakano et al., arXiv:1205.3005)."}, "notes": ["The bands, and so the gap, were made self-consistent with spin–orbit coupling, with no atom moved.", "The crystal has an inversion, which with time reversal keeps every level twofold, so no band's spins are split.", "The remaining notes are on the crystal's structure and ground state.", "Nearly all the compounds of Ra from which the hull is built are copies of like elements' compounds, so a missing competing phase is likelier than usual.", "The gap in r²SCAN is typically 20 to 30% too narrow, by our tests."], "caution": "Some of these results are doubtful; see the notes after them.", "values": {"r²SCAN_gap_without_the_coupling_eV": 4.14, "r²SCAN_gap_with_the_coupling_eV": 4.06, "valence_top_at": "Γ", "conduction_bottom_at": "Γ", "valence_spin_splitting_meV": 0, "valence_spin_splitting_coefficient_α_eV_Å": 0, "conduction_spin_splitting_meV": 0, "conduction_spin_splitting_coefficient_α_eV_Å": 0}, "structure": {"cell": {"a": 5.325, "c": 9.906}, "sites": [["Ra", "2a", 0, 0, 0], ["Tc", "2c", "1/3", "2/3", 0.25], ["H", "6h", 0.1555, 0.311, 0.25], ["H", "12k", 0.4632, 0.9264, 0.1308]], "relaxed_in": "r²SCAN", "starting_structure": "a guess, made by putting other elements into another crystal's structure, with its cell estimated from like compounds, by learned potentials and a fit to DFT's volumes"}, "ground_state": {"method": "r²SCAN", "program": "dft", "energy_above_hull_meV_per_atom": 0, "magnetic_order": "none"}, "notes_on_the_results": {"notes": ["Without the coupling, the valence edge at Γ has three levels within 302 meV. With it, the second pair of levels there lies 83 meV lower than the first, and the third 443 meV lower. The closest fit to one threefold level has a split-off energy of 269 meV. That doesn't count as a value, since levels so far apart may be unrelated, and fit by chance.", "Without the coupling, the conduction edge isn't a threefold level that lies clear of the other bands, so it gets no split-off energy."]}, "run_times": {"this_property": ["r²SCAN+SOC single point with band energies (22 atoms, 75 k-points, with a search for the band edges over many further k-points): 22 s on 16 vCPUs (AMD EPYC)."]}}